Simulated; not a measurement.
{"formula": "GaAs", "space_group": "F-43m", "property": "point defect", "of": {"defect": "interstitial O"}, "method": {"name": "DD-RSH-CAM supercell at one k-point, with the atoms relaxed from where r²SCAN left them after a search in PBEsol, and corrected for its size, with r²SCAN's changes of energy in a larger supercell of 128 atoms", "program": "VASP 6.6.1, with our DFT code for the band gap and the permittivities, and pydefect 0.10.1 for the correction", "known_error": "This sort of defect wasn't checked systematically, but donors' levels deeper than 0.1 eV were 0.4 eV from measured ones on average, and anion vacancies' 0.2 eV; those tests had no larger supercell and no relaxation in the hybrid. This method failed a later check on impurities of many sorts, though it would have passed without the cases in Ge. It missed 6 of 24 measured levels, and we allowed at most a fifth. With each missed one put at a band edge, it was off by 19% of the gap on average, and a guess of mid-gap by 28%. That leaves out 82 more, which it hadn't settled or hadn't been run for. Of the 17 in hosts other than Ge it missed 3, and was off by 14%, against that guess's 25%."}, "notes": ["Charges from 0 to −2 were calculated, in a supercell of 54 atoms whose images lie 12.0 Å apart. There, at one mean-value k-point, away from Γ, VASP relaxed eleven defect structures with PBEsol, and then, with r²SCAN, the best at each charge that the defect held. A relaxation stops, often at its first step in the second functional, once it is predicted to gain under 4 meV more in the first or 8 meV in the second, and that gain is counted. One that runs out of steps may have up to 50 meV left. The size correction (after Kumagai and Oba) uses a static permittivity of 13.6.", "Only its likeliest places were calculated, so a lower one may have been missed. Only the nearest neighbours are listed, so longer bonds may be left out."], "caution": "Some of these results are doubtful; see the notes after them.", "values": {"host_band_gap_eV": 1.53, "stable_charges": [0, -2], "further_charges_may_be_stable": true, "transition_levels": [{"charges": "0/-2", "above_valence_band_eV": 1.3, "below_conduction_band_eV": 0.23}]}, "structure": {"cell": {"a": 5.666}, "sites": [["Ga", "4a", 0, 0, 0], ["As", "4c", 0.25, 0.25, 0.25]], "relaxed_in": "r²SCAN", "starting_structure": "a measured one from the Crystallography Open Database"}, "ground_state": {"method": "r²SCAN", "program": "our DFT code", "energy_above_hull_meV_per_atom": 0, "magnetic_order": "none"}, "notes_on_the_results": {"notes": ["VASP then relaxed the perfect cell and three of the defect's structures in DD-RSH-CAM, on the same lattice. The perfect cell's atoms hardly moved. The valence-band top is the perfect cell's highest level, moved by r²SCAN's step from its k-point to the true top, and the gap of 1.5 eV is DD-RSH-CAM's by our DFT code. DD-RSH-CAM's share of exact exchange falls from 100% at short range to 9% at long range, which is the inverse of the crystal's electronic permittivity, and is half way between at 0.4 Å.", "With r²SCAN, VASP also relaxed the states that are stable or nearly so in a larger supercell, of 128 atoms whose images lie 16.0 Å apart, and corrected them likewise. That changed their energies by +0.36 eV at 0 and −0.10 eV at −2. DD-RSH-CAM wasn't run in that cell, and its energies at those charges are given the same changes. A still larger cell might move a level by up to as much again, either way.", "As the Fermi level rises through the gap, the defect's charge goes from 0 to −2. (0/−2) lies 1.30 eV above the valence-band top and 0.23 eV below the conduction-band bottom. It takes more than one electron at once, and there the charge −1 lies at most 0.23 eV higher (which is what a free electron adds to the charge of 0), so the size of any negative U isn't known. No positive state was found to be stable in the gap.", "Counting from the valence-band top, the study from r²SCAN's energies, in HSE06's gap of 1.4 eV, has (0/−2) at 1.10 eV. That puts (0/−2) 0.25 eV below HSE06's conduction-band bottom.", "At a charge of −2, it has 4 Ga at 2.06 Å. At a charge of 0, it has 1 As at 1.74 Å and 1 Ga at 1.79 Å.", "The defect's own relaxation in DD-RSH-CAM gained 0.05 eV at 0, 0.06 eV at −1 and 0.03 eV at −2.", "No run was made at a positive charge, since the search stops where PBEsol shows no level of the defect's own for more holes, so such a state isn't ruled out. That near the conduction-band bottom, and at so high a charge, (0/−2) may not lie in the gap at all, given the error of the correction for the cell's size.", "The functionals r²SCAN, HSE06 and DD-RSH-CAM agree that this defect can turn negative (an acceptor level), and that it is stable at a charge of 0 and −2. A level counts here however deep it is, and needn't dope the crystal. Further charges may be stable in each. The one level that can be compared is (0/−2): r²SCAN, HSE06 and DD-RSH-CAM put it 81%, 96% and 85% of the way up their gaps, and differ by 15% of the gap. These results aren't independent: each hybrid starts from r²SCAN's structures and spins and tries no other charge, and r²SCAN takes HSE06's band edges.", "Across a series of dopants between the atoms in this crystal, r²SCAN, HSE06 and DD-RSH-CAM mostly agree on the trend of the levels that all three give as values. Among 16 dopants, 66 pairs of those levels have the same charges and lie at least 5% of the gap apart in some functional, and all three put 65 of these pairs in the same order. That leaves out any level that one of them doesn't settle, on which they may agree less. On whether a dopant can turn positive, negative, both or neither anywhere in the gap, they agree for 18 of the 18 whose stable charges all three give.", "The remaining notes are on the crystal's structure and ground state.", "At its size, the gap in r²SCAN is typically 20 to 40% too narrow, by our tests, and can be under half the real one."]}, "run_times": {"this_property": ["Our DFT code, r²SCAN DFPT permittivity and Born charges with their ground state (2 atoms, 8×8×8 k-mesh, further k-points of its own for the field's response): 8 s on 4 vCPUs (Intel Xeon).", "Our DFT code, RPA@r²SCAN dielectric matrix at one q-point with its ground state (2 atoms, 2×2×2 k-mesh, 408 empty bands, 150 eV screening cutoff): 3 s on 4 vCPUs (Intel Xeon).", "Our DFT code, DD-RSH-CAM single point (2 atoms, 7×7×7 k-mesh): 7 s on 16 vCPUs (Intel Xeon).", "Our DFT code, DD-RSH-CAM's screened stand-in single point with band energies (2 atoms, 7×7×7 k-mesh, bands at 1 k-point): 9 s on 16 vCPUs (Intel Xeon).", "Our DFT code, r²SCAN single point (2 atoms, 6×6×6 k-mesh): 3 s on 4 vCPUs (AMD EPYC).", "Our DFT code, HSE06 single point with band energies (2 atoms, 7×7×7 k-mesh, bands at 1 k-point): 8 s on 16 vCPUs (AMD EPYC).", "Our DFT code, r²SCAN single point with band energies (2 atoms, 7×7×7 k-mesh, bands at 4 k-points): 4 s on 4 vCPUs (AMD EPYC).", "Our DFT code, r²SCAN DFPT Γ-point phonons, permittivity and Born charges with their ground state (2 atoms, 8×8×8 k-mesh, further k-points of its own for the field's response): 16 s on 4 vCPUs (Intel Xeon).", "pydefect, finite-size charge corrections, 12 runs: 2 to 3 s each on 4 vCPUs (AMD EPYC), summing to 31 s.", "Its runs, timed or not, include those on the perfect crystal, and the semilocal search for the defect's structures."]}}